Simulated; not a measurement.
{"formula": "CdSiAs2", "space_group": "I-42d", "property": "point defect", "of": {"defect": "As on Si's site"}, "method": {"name": "HSE06 supercell at one k-point, with the atoms held where r²SCAN left them after a search in PBEsol, and corrected for its size", "program": "VASP 6.6.1, with our DFT code for the band gap and the permittivities, our DFT code for the step to the valence-band top, and pydefect 0.10.1 for the correction", "known_error": "This sort of defect wasn't checked systematically, but donors' levels deeper than 0.1 eV were 0.3 eV from measured ones on average, and anion vacancies' 0.5 eV. Any check of this hybrid's levels against measurement, here or in the notes, used r²SCAN's step from the supercell's highest filled level to the valence-band top. None was repeated with the hybrid's own step, which is used here. That step is calculated in our DFT code, and is taken to be the same in VASP."}, "notes": ["Charges from +1 to −3 were calculated, in a supercell of 48 atoms whose images lie 10.8 Å apart. There, at one mean-value k-point, away from Γ, VASP relaxed 18 defect structures with PBEsol, and then, with r²SCAN, the best at each charge that the defect held. A relaxation stops, often at its first step in the second functional, once it is predicted to gain under 4 meV more in the first or 8 meV in the second, and that gain is counted. One that runs out of steps may have up to 50 meV left. The size correction (after Kumagai and Oba) uses a static permittivity of 13.5 to 14.1 by axis.", "Only the nearest neighbours are listed, so longer bonds may be left out."], "caution": "Some of these results are doubtful; see the notes after them.", "values": {"host_band_gap_eV": 1.43, "stable_charges": [1, 0, -1], "transition_levels": [{"charges": "+1/0", "above_valence_band_eV": 1.11, "below_conduction_band_eV": 0.32}, {"charges": "0/-1", "above_valence_band_eV": 1.27, "below_conduction_band_eV": 0.16}]}, "structure": {"cell": {"a": 5.918, "c": 10.937}, "sites": [["Cd", "4a", 0, 0, 0], ["Si", "4b", 0, 0, 0.5], ["As", "8d", 0.2905, 0.25, 0.125]], "relaxed_in": "r²SCAN", "starting_structure": "a calculated one from the Materials Project"}, "ground_state": {"method": "r²SCAN", "program": "our DFT code", "energy_above_hull_meV_per_atom": 0, "magnetic_order": "none"}, "notes_on_the_results": {"notes": ["VASP then ran HSE06 on three of the defect's structures and on the perfect cell, with the atoms held. Those are the states that were stable in r²SCAN or might become so, and the hybrid hasn't tested any other charge. The valence-band top is the perfect cell's highest level, moved by HSE06's own step from its k-point to the true top, and the gap of 1.4 eV is HSE06's by our DFT code. The step from the perfect cell's highest filled level to the valence-band top is 0.41 eV, by two HSE06 runs in our DFT code on r²SCAN's structures: the perfect supercell at its one k-point, and the crystal's own cell on a k-mesh. Having only one k-point shifts that level, usually downwards through the exact exchange, and counting the step from it cancels that error.", "As the Fermi level rises through the gap, the defect's charge goes from +1 to 0, then −1. (+1/0) lies 1.11 eV above the valence-band top and 0.32 eV below the conduction-band bottom. (0/−1) lies 1.27 eV above the valence-band top and 0.16 eV below the conduction-band bottom.", "Counting from the valence-band top, the study from r²SCAN's energies, in the same gap, has (+1/0) at 1.01 eV; (0/−1) at 1.23 eV.", "At a charge of +1, it has 4 As at 2.46 Å, where Si had 4 As at 2.37 Å. At a charge of 0, with one unpaired electron and 74% of the atoms' spin on five As, it has 4 As at 2.49 to 2.52 Å, where Si had 4 As at 2.37 Å. At a charge of −1, it has 3 As at 2.44 to 2.47 Å, where Si had 4 As at 2.37 Å, and lies 1.5 Å off the site.", "The charge 0 is stable by only 0.08 eV, which is within this method's error, so it may not be stable at all.", "The remaining notes are on the crystal's structure and ground state.", "At its size, the gap in r²SCAN is typically 20 to 40% too narrow, by our tests, and can be under half the real one."]}, "run_times": {"this_property": ["Our DFT code, r²SCAN single point (8 atoms, 75 k-points): 4 s on 4 vCPUs (AMD EPYC).", "Our DFT code, HSE06 single point with band energies (8 atoms, 75 k-points, bands at 4 k-points): 55 s on 16 vCPUs (Intel Xeon).", "Our DFT code, r²SCAN single point with band energies (8 atoms, 5×5×5 k-mesh, bands at 4 k-points): 9 s on 4 vCPUs (AMD EPYC).", "Our DFT code, r²SCAN DFPT Γ-point phonons, permittivity and Born charges with their ground state (8 atoms, 147 k-points, 147-point k-mesh for the density and further k-points of its own for the field's response): 3.1 min on 4 vCPUs (Intel Xeon 6975P-C).", "pydefect, finite-size charge corrections, 21 runs: 2 to 3 s each on 4 vCPUs, summing to 43 s.", "Our DFT code, HSE06 single point of the perfect supercell for the step to the valence-band top (48 atoms, 1 k-point): 12 s on 16 vCPUs (Intel Xeon).", "Our DFT code, HSE06 single point with band edges for the step to the valence-band top (8 atoms, 125 k-points): 12 s on 16 vCPUs (Intel Xeon).", "Its runs, timed or not, include those on the perfect crystal, and the semilocal search for the defect's structures."]}}